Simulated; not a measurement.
{"series": "Selective deposition: each precursor, with no inhibitor, on two surfaces. The first is bare Cu(111), and the second is α-cristobalite SiO₂(101) with 4.9 single silanols per nm²", "what_changes": "the precursor", "about": "These values are gathered from the members' own records, and the series may have further members that aren't given here. A pair of members is compared in the methods that have both. The methods disagree on it if two put it in opposite orders, each by more than any stated margin, and it's otherwise too close to tell if one is within that margin. Signs are counted likewise. A percentage is null where the mean size is within the margin. Agreement between methods doesn't show that they're right.", "quantities": [{"quantity": "log₁₀ of the precursor's uptake on the first surface over that on the second, at 250 °C"}, {"quantity": "the precursor's binding energy on the first clean surface less that on the second, in eV, which is negative where the first binds it more strongly", "methods_and_checks": ["Plane-wave PAW DFT, on periodic slabs. Learned potentials quenched any glass and proposed the poses and paths, and r²SCAN+rVV10 refined the lowest, so it gives the structures, bond lengths and charges. The other functionals' energies are single points on those structures, with hybrids only where the slab has a gap. A lower pose or path may exist, and only a few sorts of first reaction were searched. This method's transition states missed our check against measurements: r²SCAN+rVV10 put 18 of 19, mostly of small molecules on silicon and metals, lower against the gas than experiments do, and was off by 0.38 eV on average (76% of their mean size, or 3.7 decades in a rate at 250 °C), and rev-vdW-DF2 by 0.30 eV (59%). A second check judged r²SCAN+rVV10's mean errors by pass marks that we fixed beforehand. Its measurements are mostly of small molecules, and its desorptions mostly of weakly bound ones, near 200 K. The 55 free-energy barriers to desorption from metals were 22% off, mostly too high, which passes, but is no better than guessing one value for all (rev-vdW-DF2 was 30% off, mostly too low, and misses). Without Au and Ag r²SCAN+rVV10's error is 32%, which would miss. The 31 on bare oxides and graphite were 18% off, which passes (rev-vdW-DF2 was 29% off, and misses). The 20 prefactors of desorption were 1.5 decades off, mostly too high, which only just passes, but is no better than guessing one value for all. The 16 free-energy barriers to a first reaction on metals were 26% off, mostly too low, which misses (rev-vdW-DF2 was 26% off, mostly too low, and misses). The 14 free-energy barriers to a layer's decomposition on metals were 51% off, mostly too high, which misses, and is no better than guessing one value for all (rev-vdW-DF2 was 50% off, and misses). The worst was four times too high, in a perfect layer that left its fragments no free site, and 3 more layers gave no value. The 10 chances that a precursor reacts at a collision were 4.2 decades off, too high in 8, which misses, and is no better than guessing one value for all (rev-vdW-DF2 was 4.0 decades off, too high in 8, and misses). About half of those references are our estimates from the dose that saturates a face, whereas the calculation is for its best site. The 12 chances that H₂ or CH₄ reacts at a collision with a metal were 1.6 decades off, too high in 12, which passes (rev-vdW-DF2 was 1.0 decades off, too high in 10, and passes). The 43 full layers' densities were 27% off, which misses. On metals the outcome was right for 42 of 43 molecules that react on heating, and 18 of 27 that leave whole, which misses. Another 5 of its slowest cases hadn't ended. No rate was checked for a precursor of Mo, Ru or Hf, on a native oxide, or for any precursor on a layer. These are calculated steps on ideal slabs, and no forecast of whether or where a film grows, even where the methods agree. A rule that we built on such steps called 22 of 50 published cases of selective deposition rightly (44%), where always saying “no selectivity” gets 25."], "members": [{"member": "Hf(MeCp)₂Me(OMe) [methoxo(methyl)bis(methylcyclopentadienyl)hafnium]", "r²SCAN+rVV10": -0.05, "rev-vdW-DF2": 0.13, "optB88-vdW": 0.24}, {"member": "HfCl₄ [hafnium tetrachloride]", "r²SCAN+rVV10": -0.05, "rev-vdW-DF2": 0.2, "optB88-vdW": 0.35}, {"member": "HfCp(NMe₂)₃ [(cyclopentadienyl)tris(dimethylamido)hafnium]", "note": "Its binding on Cu(111) has these doubts. The bound molecule comes within 2.3 Å of its periodic image, so its energy includes that contact.", "r²SCAN+rVV10": -0.22, "rev-vdW-DF2": 0.2, "optB88-vdW": 0.28}]}]}